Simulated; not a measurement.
{"formula": "NbCo2", "space_group": "Fd-3m", "property": "relaxed structure and ground state", "method": {"name": "vdW-DF2", "program": "VASP 6.6.1", "in_general": "The crystal is relaxed with density functional theory in VASP, a plane-wave PAW code, using vdW-DF2, a nonlocal van der Waals functional, with spin. DFT starts from a learned potential's guess (PET-MAD or PET-OMat) where that lies near the starting structure, and from the starting structure too where the guess goes far. A few collinear magnetic orders are tried wherever a moment survives, and the relaxation keeps the starting symmetry unless such an order lowers it. All this is at 0 K, for perfectly ordered crystals, without zero-point energy, spin–orbit coupling or a Hubbard U. VASP gives the energies, forces and stresses, and our own optimiser moves the atoms and the cell, with the stress corrected for the finite cutoff.", "caveats": ["This functional's exchange is a GGA's, which makes a magnetic insulator's gap far too narrow, or closes it. In our test rev-vdW-DF2 gave NiCl₂ 1.0 eV, where HSE06 gave 4.2."]}, "notes": ["This functional's exchange is a GGA's, which makes a magnetic insulator's gap far too narrow, or closes it. In our test rev-vdW-DF2 gave NiCl₂ 1.0 eV, where HSE06 gave 4.2."], "caution": "Some of these results are doubtful; see the notes after them.", "structure": {"origin_choice": 2, "cell": {"a": 6.873}, "sites": [["Nb", "8a", 0.125, 0.125, 0.125], ["Co", "16d", 0.5, 0.5, 0.5]], "relaxed_in": "vdW-DF2", "starting_structure": "a measured one from the Crystallography Open Database", "before_relaxation": {"space_group": "Fd-3m", "origin_choice": 2, "cell": {"a": 6.774}, "sites": [["Nb", "8a", 0.125, 0.125, 0.125], ["Co", "16d", 0.5, 0.5, 0.5]]}}, "values": {"volume_Å3_per_atom": 13.53, "density_g_per_cm3": 8.63, "formation_energy_eV_per_atom": -0.137, "band_gap_eV": 0.0, "magnetic_order": "ferromagnetic", "net_spin_moment_μB_per_formula_unit": 0.36, "largest_atomic_spin_moment_μB": 0.2}, "measured": ["Measured at an unlisted temperature: a = 6.774 Å (Pargeter and Hume-Rothery, Journal of the Less-Common Metals 12, 366, 1967; COD 1525052). The relaxed volume is 4.5% larger."], "notes_on_the_results": {"notes": ["Relaxed NbCo₂: space group Fd-3m, 6 atoms in the primitive cell, 13.53 Å³ per atom, 8.63 g/cm³", "Neighbours: Nb has 12 Co at 2.85 Å and 4 Nb at 2.98 Å. Co has 6 Co at 2.43 Å and 6 Nb at 2.85 Å [icosahedron].", "Formation energy: −0.137 eV per atom, from bcc Nb (space group Im-3m) and ferromagnetic hcp Co (space group P6_3/mmc).", "Magnetism: undecided, since the lowest states are too close to rank with confidence. One has no moments, and the results here are for another, which is ferromagnetic, with a net moment of 0.36 μB per formula unit (μ₀M = 0.103 T). The moments within atomic spheres, whose radii are about 0.4 of each atom's shortest bond and so grow with it, are Co 0.20 μB. DFT often gives a metal weak moments that the real one lacks, so these may not be real.", "This is the lowest state found from seven collinear starts. On the structure relaxed from parallel spins, rougher runs with fewer k-points give the states these energies in meV per Co: parallel, 0; no moments, +0.5. With the full k-points, and relaxed only where that promised a gain, the best other state lies 0.4 meV per Co higher.", "Band gap (vdW-DF2): none, so it is a metal. The density of states at the Fermi level, averaged over about 0.1 eV, is 1.76 per eV per atom. Its spin polarisation is 8%, in favour of the minority spin."]}, "run_times": {"this_calculation": ["VASP, vdW-DF2 single point, 16 runs: from 35 s (6 atoms, 4×4×4 k-mesh, spin-polarised, light settings) to 10 min (12 atoms, 256 k-points, spin-polarised, light settings) on 16 vCPUs, summing to 40 min.", "The learned potential PET-OMat, finite-difference Hessian to precondition DFT's relaxation, 2 runs (6 atoms): 6 to 8 s each on 4 vCPUs (AMD EPYC).", "VASP, vdW-DF2 relaxation, 2 runs (6 atoms, 6×6×6 k-mesh, spin-polarised): 6.8 min (4 steps) and 9.0 min (5 steps) on 16 vCPUs (AMD EPYC).", "VASP, vdW-DF2 single point with band energies (6 atoms, 8×8×8 k-mesh, bands at 68 k-points, spin-polarised): 4.0 min on 16 vCPUs (AMD EPYC).", "Together these used 16 vCPU-hours."]}}